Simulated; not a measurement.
{"formula": "CoAsTe", "space_group": "P2_1/c", "property": "relaxed structure and formation energy", "method": {"name": "r²SCAN", "program": "dft", "known_error": "On compounds other than oxides and halides in our tests, it missed measured formation enthalpies by 0.06 eV per atom and volumes by 1.6% on average. Its competing phases and elements may have used any of our builds. Put on one zero, their energies agreed within 0.13 meV per atom in nine of ten, but about one magnetic run in fifty ended in another state."}, "notes": ["A learned potential took the relaxation's first steps, and DFT finished it. No distortion of lower symmetry was looked for, except any that an order of spins or orbitals brings, so the crystal may be unstable against one.", "The values with spin–orbit coupling rest on a further run, with no atom moved. All the others leave it out.", "The hull is built from a list of measured and predicted phases of these elements, in the same method. Most of those were relaxed by a learned potential and then loosely by DFT, which in a few left the potential's cell as it was.", "In our tests the cohesive energies of 22 transition metals missed by 0.4 eV per atom on average, and a compound carries its elements' errors in proportion.", "The states at the Fermi level are averaged over about 0.1 eV."], "structure": {"cell": {"a": 6.22, "b": 5.978, "c": 6.2, "beta": 106.35}, "sites": [["Co", "4e", 0.2347, 0.0128, 0.2449], ["As", "4e", 0.1315, 0.1363, 0.8652], ["Te", "4e", 0.3488, 0.6293, 0.149]], "relaxed_in": "r²SCAN", "before_relaxation": {"source": "a guess, made by putting other elements into another crystal's structure, and relaxing or resizing it with learned potentials", "space_group": "P2_1/c", "cell": {"a": 6.215, "b": 5.98, "c": 6.204, "beta": 106.66}, "sites": [["Co", "4e", 0.2351, 0.0136, 0.2461], ["As", "4e", 0.1324, 0.1358, 0.8663], ["Te", "4e", 0.3492, 0.6303, 0.1497]]}}, "values": {"formation_energy_eV_per_atom": -0.222, "energy_above_hull_meV_per_atom": 0, "cohesive_energy_eV_per_atom": 3.51, "band_gap_eV": 0.0, "states_at_fermi_level_per_eV_per_atom": 0.12, "unenhanced_sommerfeld_coefficient_mJ_per_K2_per_mol_of_atoms": 0.29, "density_g_per_cm3": 7.85, "volume_Å3_per_atom": 18.43, "magnetic_order": "none", "formation_energy_with_spin_orbit_eV_per_atom": -0.218, "band_gap_with_spin_orbit_eV": 0.0, "states_at_fermi_level_with_spin_orbit_per_eV_per_atom": 0.12, "dimensions_of_bonding": 3, "is_polar": false, "nearest_neighbours_Å": {"Co–As": 2.36, "Co–Te": 2.52}, "neighbours": {"Co": "3 As (1 at 2.36, 1 at 2.37 and 1 at 2.38 Å) and 3 Te (1 at 2.52, 1 at 2.55 and 1 at 2.58 Å) [CoAs₃Te₃ octahedron, angles 82 to 98°]", "As": "3 Co (1 at 2.36, 1 at 2.37 and 1 at 2.38 Å) and 1 Te at 2.68 Å", "Te": "3 Co (1 at 2.52, 1 at 2.55 and 1 at 2.58 Å) and 1 As at 2.68 Å"}, "shortest_distances_of_other_pairs_Å": {"Co–Co": 3.57}, "lowest_mixture_of_other_formulas": [{"formula": "CoAs2", "space_group": "P2_1/c", "share_of_atoms": 0.5, "formation_energy_eV_per_atom": -0.277, "structure_is_from": "the Materials Project"}, {"formula": "CoTe2", "space_group": "Pnnm", "share_of_atoms": 0.5, "formation_energy_eV_per_atom": -0.167, "structure_is_from": "the Materials Project"}], "energy_above_that_mixture_meV_per_atom": 0}, "notes_on_the_results": {"notes": ["Through its 3 As, Co shares an edge with 1 Co, and corners with 4 Co (Co–As–Co 124 to 125°). That count leaves out Te.", "The formation energy is relative to ferromagnetic fcc Co (lower in r²SCAN than its usual form), black As (not its usual form) and trigonal Te.", "Another structure of this formula, one built by analogy with a form of CoAsSe, in space group Pbca, is level with the crystal, and has nearly the same volume.", "The relaxed crystal is itself among the listed phases, one built by analogy with a form of FeAsTe.", "No lower state came from starting with parallel or opposed spins.", "It has no gap, as the valence and conduction bands overlap, by at least 0.34 eV.", "With spin–orbit coupling it has no gap, as the valence and conduction bands overlap by at least 0.35 eV. Without it there is none, as they overlap by at least 0.34 eV. The two overlaps come from different k-points, so a change in them needn't all be the coupling's."]}, "run_times": {"relaxation_and_ground_state": ["The learned potential PET-OMat, first guess at the structure, which DFT may not use (12 atoms): 8 s on 4 vCPUs (AMD EPYC).", "r²SCAN single point, 3 runs (12 atoms): from 15 s (36 k-points, spin-polarised) to 18 s (144 k-points, light settings) on 4 vCPUs (AMD EPYC), summing to 49 s.", "r²SCAN single point, 14 runs: from 10 s (12 atoms, 144 k-points, spin-polarised, light settings) to 35 s (12 atoms, 150 k-points, spin-polarised, light settings) on 16 vCPUs (AMD EPYC), summing to 4.7 min.", "r²SCAN relaxation (12 atoms, 180 k-points, 6 steps): 17 s on 16 vCPUs (AMD EPYC).", "r²SCAN single point with band energies, 3 runs (12 atoms, 192 k-points): from 10 s (bands at 27 k-points) to 25 s (bands at 316 k-points) on 16 vCPUs (AMD EPYC), summing to 47 s.", "r²SCAN single point with density of states (12 atoms, 90 k-points, 720-point k-mesh for the density of states): 17 s on 16 vCPUs (AMD EPYC).", "r²SCAN+SOC single point with density of states (12 atoms, 90 k-points, 720-point k-mesh for the density of states): 80 s on 16 vCPUs (AMD EPYC).", "r²SCAN+SOC single point with band energies (12 atoms, 90 k-points, bands at 16 k-points): 22 s on 16 vCPUs (AMD EPYC).", "Together these used 2.1 vCPU-hours."]}}